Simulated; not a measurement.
{"material": "amorphous Hf₉₂La₈ oxide", "nominal_atomic_percent": {"Hf": 31.08, "La": 2.7, "O": 66.22}, "how_its_cells_were_made": "The learned potential PET-MAD-S 1.6 cooled 6 melts of about 100 atoms (starting temperature 4400 to 4500 K) at 96 to 99 K/ps, with its pressure corrected to DFT's, to 45% of their starting temperature, and then to 300 K in a few ps. VASP, in r²SCAN+rVV10 without spin, then relaxed each glass's atoms and volume at 0 K. Springs kept the hot anions from pairing. So fast a quench leaves more disorder than a real glass has, and the composition may really crystallise or unmix.", "cell": "Number 2 of 6. One cell's values scatter about the glass's.", "atoms_in_the_cell": {"Hf": 30, "La": 4, "O": 66}, "structure": {"method": "A learned potential's quench, last relaxed in r²SCAN+rVV10 by our DFT code.", "cubic_cell_side_angstrom": 10.772, "positions_angstrom": {"Hf": [[2.31, 9.47, 4.32], [9.33, 1.99, 6.61], [4.7, 8.08, 7.1], [4.38, 7.71, 1.53], [7.44, 1.56, 0.83], [10.08, 0.45, 9.75], [1.35, 5.47, 1.05], [3.74, 6.06, 9.56], [8.84, 3.97, 9.34], [2.66, 0.6, 7.74], [7.73, 9.27, 1.68], [10.06, 7.57, 9.64], [10.77, 9.69, 6.64], [4.64, 9.91, 10.09], [2.66, 2.35, 10.54], [4.74, 0.9, 2.63], [2.18, 2.02, 4.65], [6.87, 10.73, 7.95], [10.02, 8.43, 3.86], [6.85, 7.28, 9.85], [5.71, 2.67, 9.01], [7.82, 3.49, 3.51], [0.13, 4.22, 4.44], [6.38, 5.16, 6.64], [8.95, 5.87, 1.37], [9.27, 6.6, 6.91], [6.71, 6.77, 3.91], [7.43, 10.21, 4.9], [10.52, 2.67, 1.48], [5.3, 2.12, 5.68]], "La": [[1.7, 9.75, 1.01], [1.27, 4.38, 7.63], [5.07, 4.28, 1.48], [3.01, 6.26, 4.54]], "O": [[5.41, 6.23, 0.1], [2.19, 4.15, 5.05], [1.87, 5.43, 9.77], [6.52, 8.68, 3.53], [6.78, 3.27, 10.65], [0.68, 2.51, 3.29], [6.34, 2.5, 2.46], [3.29, 6.61, 7.63], [6.5, 0.08, 1.88], [5.21, 3.67, 7.29], [8.0, 5.58, 10.41], [0.03, 9.38, 10.21], [4.11, 2.51, 3.93], [8.06, 5.01, 7.66], [10.17, 4.4, 0.42], [8.47, 7.85, 0.34], [8.79, 2.04, 2.35], [9.57, 4.44, 2.84], [3.22, 6.01, 1.11], [0.51, 2.58, 5.93], [10.19, 5.67, 8.69], [2.87, 8.15, 2.81], [1.72, 10.74, 5.86], [3.38, 1.8, 6.26], [6.48, 9.35, 6.44], [7.88, 6.1, 5.4], [4.93, 6.34, 2.98], [0.61, 9.55, 2.96], [7.21, 5.21, 2.51], [0.84, 8.34, 5.19], [9.18, 2.17, 10.56], [5.67, 0.45, 4.44], [10.2, 2.91, 8.26], [10.75, 6.91, 0.77], [1.09, 5.65, 3.12], [5.38, 6.59, 5.57], [5.21, 1.12, 7.68], [6.16, 0.7, 9.92], [0.69, 0.16, 8.16], [7.59, 2.56, 8.27], [3.55, 8.09, 10.36], [2.8, 0.41, 3.35], [3.71, 9.62, 8.03], [9.6, 0.22, 5.64], [9.02, 3.28, 5.12], [4.18, 2.0, 1.02], [4.1, 9.95, 1.34], [9.09, 8.49, 5.66], [8.77, 9.91, 3.33], [0.8, 1.22, 0.36], [6.36, 3.79, 4.99], [10.71, 5.59, 5.92], [4.16, 3.9, 9.91], [7.31, 1.14, 6.13], [3.64, 8.52, 5.44], [8.67, 7.31, 2.86], [2.29, 2.45, 8.59], [1.73, 3.5, 1.12], [8.61, 10.59, 0.4], [6.07, 8.58, 0.59], [6.03, 9.01, 8.85], [5.72, 6.45, 8.25], [10.74, 8.03, 7.77], [3.07, 0.41, 9.91], [8.86, 0.1, 8.17], [8.36, 7.65, 8.51]]}}, "density": {"method": "The volume that VASP's r²SCAN+rVV10 gave after the learned potential's quench.", "known_error": "It was 4% from the measured density (root mean square) in 45 oxide glasses and dense films.", "g_per_cm3": 9.25}, "thermal_conductivity": {"method": "Calculated by the harmonic theory of Allen and Feldman, in r²SCAN+rVV10 without spin, by our plane-wave PAW DFT code. That relaxed the cell's atoms again at its volume, to 0.003 eV/Å, and found its force constants by perturbation theory, at 500 eV and Γ. They were interpolated to 4×4×4 wavevectors, with the long-ranged forces of the Born charges. A mode's diffusivity sums its couplings to the others by the heat flux, and we gave that sum's delta function a Gaussian's standard deviation of 1.1 meV, which is four spacings of the lower half of the modes. The modes have Bose–Einstein statistics, and the structure is frozen at every temperature. Anharmonicity, the long free paths of sound waves, any electrons' heat and a film's interfaces are left out.", "known_error": "It usually reads low, and it failed its check on films. For about 55 bulk oxide glasses at room temperature, it gave a median 0.8 of the measured value, and 0.65 to 1.1 for eight in ten. About a quarter of those were measured as diffusivities, which we multiplied by our own heat capacities. For 19 oxide and nitride films the median was 0.8 too, but that range was 0.5 to 1.6, and it predicted the changes between one laboratory's films no better than assuming none. In–Zn and In–Ga–Zn oxides read 0.45 to 0.75, and no oxide of Hf or Zr could be checked. Other temperatures are nearly unchecked, and the cold values can be much lower still, as Si₃N₄'s was at 100 K.", "at_300_k_w_per_m_k": 0.839, "along_x_y_and_z_at_300_k_w_per_m_k": [0.821, 0.808, 0.889], "by_temperature_w_per_m_k": {"100 K": 0.41, "150 K": 0.569, "200 K": 0.69, "250 K": 0.777, "300 K": 0.839, "400 K": 0.916, "500 K": 0.958, "600 K": 0.983}}, "dielectric_response": {"method": "Perturbation theory in r²SCAN+rVV10 by our DFT code, on a shifted 2×2×2 mesh, with the ions' part from the harmonic modes at Γ. One soft mode can dominate that part in a cell.", "known_error": "These weren't themselves checked against measurements. In 356 oxide cells both constants were a median 2% above those of a method in VASP, whose static constant erred by about 25% against measured oxides. That one was 1.6 to 1.8 times too high for five of nine films with much La or Zr, and only 0.4 to 0.6 of the four highest measured constants, those of Nb₂O₅, SrTa₂O₆, LaLuO₃ and a bismuth borate.", "electronic_dielectric_constant": 4.43, "static_dielectric_constant": 19.9, "mean_born_charges_e": {"Hf": 4.95, "La": 4.33, "O": -2.51}}, "run_times": ["r²SCAN+rVV10 relaxation, perturbation theory with a field and Allen–Feldman sums in our DFT code (100 atoms): 884 s on 16 vCPUs (AMD EPYC)."]}